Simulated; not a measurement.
{"formula": "LaPdSn3", "space_group": "Pmn2_1", "property": "Mössbauer parameters", "of": {"nucleus": "119Sn"}, "method": {"name": "r²SCAN", "program": "dft", "known_error": "In our tests its isomer shifts missed 27 measured ones by 0.12 mm/s on average, and its splittings were typically a quarter off, and too large for tin(II)."}, "notes": ["The parameters are for atoms at rest. Velocities are for the γ ray of 23.87 keV. The splitting has the sign of eQVzz, for the excited level's tabulated quadrupole moment Q of −132 mb (Stone, IAEA, INDC(NDS)-0833, 2021). A site's number counts its element's sites in the structure's order.", "The isomer shift is against CaSnO₃ or SnO₂, from the density at the nucleus by a straight line that is fitted to the measured shifts of 27 sites. How well it ranks similar crystals hasn't been tested.", "Spin–orbit coupling is left out, which can move the gradients at and beside Sn. In our tests it moved some heavy elements' by next to nothing, and Bi's in Bi₂Se₃ by over half.", "Where the asymmetry is near 1, the signs and Vzz's axis say little."], "values": {"sites": {"Sn1": {"isomer_shift_mm_per_s": 2.15, "quadrupole_splitting_mm_per_s": -1.64, "Vzz_1e21_V_per_m2": 17.8, "asymmetry": 0.84, "Vzz_axis": "at 77° to its shortest bond (to Pd)"}, "Sn2": {"isomer_shift_mm_per_s": 2.14, "quadrupole_splitting_mm_per_s": -1.77, "Vzz_1e21_V_per_m2": 19.6, "asymmetry": 0.73, "Vzz_axis": "at 88° to its shortest bond (to Pd)"}}, "mean_isomer_shift_mm_per_s": 2.14}, "structure": {"cell": {"a": 6.728, "b": 6.128, "c": 6.294}, "sites": [["La", "2a", 0, 0.14, 0], ["Pd", "2a", 0, 0.6066, 0.2437], ["Sn", "2a", 0, 0.905, 0.5422], ["Sn", "4b", 0.2402, 0.3235, 0.4402]], "relaxed_in": "r²SCAN", "starting_structure": "a calculated one from the Alexandria database"}, "ground_state": {"method": "r²SCAN", "program": "dft", "energy_above_hull_meV_per_atom": 40, "magnetic_order": "none"}, "notes_on_the_results": {"notes": ["By Löwdin's projections, Sn1's valence shell holds 1.45 s and 2.71 p electrons, of which the p orbital along the axis of Vzz holds 0.76 electrons, and the two across it 0.97 each on average; Sn2's valence shell holds 1.47 s and 2.63 p electrons, of which the p orbital along the axis of Vzz holds 0.74 electrons, and the two across it 0.94 each on average. These counts move charge from anions to cations, so they compare only between sites with like neighbours, and to about 0.03 electron. In our tests such counts followed large changes of a gradient, but not always those of about 10%. In a few test crystals an s electron was worth about +3.6 mm/s of shift, and a p electron −0.4.", "The remaining notes are on the crystal's structure and ground state.", "Another structure of this formula, one from OQMD in space group Cmmm, lies 40 meV per atom below the crystal."]}, "run_times": {"this_property": ["r²SCAN single point with electric field gradients, 2 runs (10 atoms): 29 s (1,540 k-points) and 51 s (720 k-points) on 16 vCPUs.", "r²SCAN single point (10 atoms, 320 k-points): 2.4 min on 4 vCPUs (Intel Xeon).", "Together these used 31 vCPU-minutes."]}}